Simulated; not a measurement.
{"formula": "InTaO4", "space_group": "P2/c", "property": "point defect", "of": {"defect": "interstitial H"}, "method": {"name": "HSE06 supercell at one k-point, with the atoms held where r²SCAN left them after a search in PBEsol, and corrected for its size", "program": "VASP 6.6.1, with our DFT code for the band gap and the permittivities, and pydefect 0.10.1 for the correction", "known_error": "This sort of defect wasn't checked systematically, but donors' levels deeper than 0.1 eV were 0.3 eV from measured ones on average, and anion vacancies' 0.5 eV."}, "notes": ["Charges from +1 to −1 were calculated, in a supercell of 96 atoms whose images lie 11.3 Å apart. There, at one mean-value k-point, away from Γ, VASP relaxed twelve defect structures with PBEsol, and then, with r²SCAN, the best at each charge that the defect held. A relaxation stops, often at its first step in the second functional, once it is predicted to gain under 4 meV more in the first or 8 meV in the second, and that gain is counted. One that runs out of steps may have up to 50 meV left. The size correction (after Kumagai and Oba) uses a static permittivity of 15 to 21 by axis.", "VASP then ran HSE06 on three of the defect's structures and on the perfect cell, with the atoms held. Those are the states that were stable in r²SCAN or might become so, and the hybrid hasn't tested any other charge. The valence-band top is the perfect cell's highest level, moved by r²SCAN's step from its k-point to the true top, and the gap of 5.3 eV is HSE06's by our DFT code. These values leave out spin–orbit coupling, which hardly changes the ground state's gap.", "Only its likeliest places were calculated, so a lower one may have been missed. Only the nearest neighbours are listed, so longer bonds may be left out.", "In such a compound of Ta, HSE06's gap may be too wide as well as too narrow, and the levels' depths err with it.", "The remaining notes are on the crystal's structure and ground state.", "In a wide-gap oxide of Ti, V, Nb, Ta, Mo or W, the gap in r²SCAN is typically 0 to 15% below the measured edge of absorption, by our tests."], "caution": "Some of these results are doubtful; see the notes after them.", "structure": {"cell": {"a": 4.842, "b": 5.799, "c": 5.168, "beta": 91.31}, "sites": [["In", "2e", 0, 0.1771, 0.25], ["Ta", "2f", 0.5, 0.6732, 0.25], ["O", "4g", 0.2404, 0.1202, 0.5993], ["O", "4g", 0.2856, 0.397, 0.0633]], "relaxed_in": "r²SCAN", "starting_structure": "a measured one from the Crystallography Open Database"}, "values": {"host_band_gap_eV": 5.3, "stable_charges": null, "transition_levels": [{"charges": "+1/-1", "above_valence_band_eV": null, "below_conduction_band_eV": null}]}, "ground_state": {"method": "r²SCAN", "program": "our DFT code", "energy_above_hull_meV_per_atom": 0, "magnetic_order": "none"}, "notes_on_the_results": {"notes": ["As the Fermi level rises through the gap, the defect's charge seems to go from +1 to −1. (+1/−1) isn't settled: at a charge of 0, the study in r²SCAN, with self-interaction taken out, traps its electron, and the hybrid binds it less than that study does, and by under 0.6 eV if at all, on a structure from that study. Whatever that state's energy, the charges +1 and −1 cross 4.90 eV above the valence-band top and 0.40 eV below the conduction-band bottom, so the donor level is at least that deep. The charge of −1 may not be stable at all, since the state at a charge of 0 may lie lower.", "Counting from the valence-band top, the study from r²SCAN's energies, in the same gap, has (+1/0) at 4.58 eV; (0/−1) unsettled at 4.96 eV. That study's energy at a charge of 0 isn't plain r²SCAN's, whose self-interaction tends to spread a carrier. The trapped electron's energy is taken from its orbital, as calculated in the same structure without that carrier.", "At a charge of +1, it has 1 O at 1.02 Å. At a charge of −1, it has 2 Ta at 1.93 Å and 4 O at 1.99 to 2.20 Å, and one O atom has moved 0.7 Å away from it.", "With self-interaction taken out, the study in r²SCAN traps an electron 0.72 eV from the conduction-band bottom, at a charge of 0. Methods can differ by half an eV or more on such a carrier, even on one structure.", "These further numbers aren't settled. A state at a charge of 0 isn't counted, since a carrier is bound less than in r²SCAN with its self-interaction taken out. If it is counted, then by HSE06's own states, at +1, 0 and −1, the metastable (+1/0) lies 0.39 eV below the conduction-band bottom."]}, "run_times": {"this_property": ["Our DFT code, r²SCAN single point (12 atoms, 72 k-points): 6 s on 4 vCPUs (AMD EPYC 9R45).", "Our DFT code, HSE06 single point with band energies (12 atoms, 36 k-points, bands at 8 k-points): 49 s on 16 vCPUs (AMD EPYC).", "Our DFT code, r²SCAN single point with band energies (12 atoms, 128 k-points, bands at 4 k-points): 11 s on 4 vCPUs (AMD EPYC).", "Our DFT code, r²SCAN DFPT Γ-point phonons, permittivity and Born charges with their ground state (12 atoms, 72 k-points, further k-points of its own for the field's response): 18 s on 16 vCPUs (AMD EPYC).", "pydefect, finite-size charge corrections, 22 runs: 2 to 5 s each on 4 vCPUs (AMD EPYC), summing to 55 s.", "Its runs, timed or not, include those on the perfect crystal, and the semilocal search for the defect's structures."]}}